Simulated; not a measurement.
{"formula": "Nb2Ir2GaSb", "space_group": "I-42d", "property": "point defect", "of": {"defect": "Sb vacancy"}, "method": {"name": "DD-RSH-CAM supercell at one k-point, with the atoms held where r²SCAN left them after a search in PBEsol, and corrected for its size", "program": "VASP 6.6.1, with our DFT code for the band gap and the permittivities, and pydefect 0.10.1 for the correction"}, "notes": ["Charges from +3 to −3 were calculated, in a supercell of 60 atoms whose images lie 11.4 Å apart. There, at one mean-value k-point, away from Γ, VASP relaxed 17 defect structures with PBEsol, and then, with r²SCAN, the best at each charge that the defect held. A relaxation stops, often at its first step in the second functional, once it is predicted to gain under 4 meV more in the first or 8 meV in the second, and that gain is counted. One that runs out of steps may have up to 50 meV left. The size correction (after Kumagai and Oba) uses a static permittivity of 28, from our DFT code's perturbation theory with r²SCAN. That functional gives this crystal a direct gap of only 0.55 eV, so the permittivity is a rough one, from a coarse k-mesh that avoids the points of high symmetry.", "Each charge's spin was chosen at a k-point that splits degenerate levels, and in PBEsol unless another came close there, so a higher one may be the true one.", "The remaining notes are on the crystal's structure and ground state.", "In an intermetallic compound, boride, carbide or silicide of a transition metal, the gap in r²SCAN can be too wide as well as too narrow."], "caution": "Some of these results are doubtful; see the notes after them.", "structure": {"cell": {"a": 6.107, "c": 12.198}, "sites": [["Nb", "8c", 0, 0, 0.2445], ["Ir", "8d", 0.2458, 0.25, 0.125], ["Ga", "4a", 0, 0, 0], ["Sb", "4b", 0, 0, 0.5]], "relaxed_in": "r²SCAN", "starting_structure": "a calculated one from the Open Quantum Materials Database"}, "values": {"host_band_gap_eV": 0.68, "stable_charges": null, "transition_levels": [{"charges": "+1/0", "above_valence_band_eV": null, "below_conduction_band_eV": null}]}, "ground_state": {"method": "r²SCAN", "program": "our DFT code", "energy_above_hull_meV_per_atom": 0, "magnetic_order": "none"}, "notes_on_the_results": {"notes": ["Those differ slightly, which adds to the error of any difference between the runs, and can by itself fail a check.", "VASP then ran DD-RSH-CAM on three of the defect's structures and on the perfect cell, with the atoms held. Those are the states that were stable in r²SCAN or might become so, and the hybrid hasn't tested any other charge. The valence-band top is the perfect cell's highest level, moved by r²SCAN's step from its k-point to the true top, and the gap of 0.7 eV is DD-RSH-CAM's by our DFT code. These values leave out spin–orbit coupling, which narrows the ground state's gap by 0.02 eV. DD-RSH-CAM's share of exact exchange falls from 100% at short range to 5% at long range, which is the inverse of the crystal's electronic permittivity, and is half way between at 0.3 Å. Where a band edge is made of d levels whose shell isn't full, DD-RSH-CAM's gap can be far too wide: by 1 to 3 eV in the monoxides from MnO to NiO (Liu et al., 2020, J. Phys.: Condens. Matter 32, 015502). In our tests it is 0.7 eV too wide in TiO₂, whose shell is empty, and in LiCoO₂, whose cobalt has no moment, it is 6.5 eV where HSE06 gives 4.2.", "The study in r²SCAN has these doubts. A separate search, for the crystal's doping limits, found this defect lower, with a formation energy at the valence-band top of 4.48 eV at a charge of −1. So which charges are stable isn't settled, nor is any level or energy that this undercuts. The hybrid ran only on its structures, so a level beside a charge of −1 isn't settled here either.", "A charge of −3 isn't counted, since its last carriers are probably the band's own, which only so small a cell holds near the defect.", "As the Fermi level rises through the gap, the defect's charge seems to go from +1 to 0, then −3. (+1/0) isn't settled, and came out 0.30 eV above the valence-band top and 0.38 eV below the conduction-band bottom. (0/−3) isn't settled: at a charge of −1, a further hole may well be held like the one before it, but this method can't show by how much. The charge of 0 may not be stable at all, since the state at a charge of −2 may lie lower.", "Counting from the valence-band top, the study from r²SCAN's energies, in HSE06's gap of 1.0 eV, has (+1/0) at 0.50 eV. That puts (+1/0) 0.48 eV below HSE06's conduction-band bottom. Not all of that study's levels are settled.", "At a charge of +1, its 4 nearest Ir (at first 2.66 Å away) move about 0.05 Å inwards, and its 6 nearest Nb (at first 3.05 to 3.12 Å away) move by under 0.05 Å on average. At a charge of 0, with one unpaired electron and 36% of the atoms' spin on two Nb, its 4 nearest Ir (at first 2.66 Å away) move about 0.05 Å inwards, and its 6 nearest Nb (at first 3.05 to 3.12 Å away) move about 0.05 Å inwards. At a charge of −3, with two unpaired electrons and 67% of the atoms' spin on six Nb, its 4 nearest Ir (at first 2.66 Å away) move by under 0.05 Å on average, and its 6 nearest Nb (at first 3.05 to 3.12 Å away) move about 0.1 Å inwards.", "At a charge of −3 a carrier has a wide orbital, which in so small a cell gains up to 0.09 eV too much by exchange with itself, so it may be bound that much less.", "These further numbers aren't settled. By DD-RSH-CAM's own states, at +1, 0 and −3, (0/−3) lies 0.01 eV below the conduction-band bottom. The energy of so spread an electron depends on the cell. At its one k-point, the perfect crystal's lowest empty level lies 0.28 eV above the conduction-band bottom, and the electron gains up to 0.09 eV by exchange with itself."], "on_the_method": {"known_error": "This sort of defect wasn't checked systematically, but donors' levels deeper than 0.1 eV were 0.4 eV from measured ones on average, and anion vacancies' 0.2 eV."}}, "run_times": {"this_property": ["Our DFT code, r²SCAN DFPT permittivity and Born charges with their ground state (12 atoms, 200 k-points, further k-points of its own for the field's response): 66 s on 16 vCPUs (AMD EPYC).", "Our DFT code, RPA@r²SCAN dielectric matrix at one q-point with its ground state (12 atoms, 4 k-points, 949 empty bands, 150 eV screening cutoff): 37 s on 16 vCPUs (Intel Xeon).", "Our DFT code, DD-RSH-CAM single point (12 atoms, 75 k-points): 1.7 min on 16 vCPUs (Intel Xeon).", "Our DFT code, DD-RSH-CAM's screened stand-in single point with band energies (12 atoms, 75 k-points, bands at 4 k-points): 3.5 min on 16 vCPUs (Intel Xeon).", "Our DFT code, r²SCAN single point (12 atoms, 36 k-points): 15 s on 4 vCPUs (Intel Xeon).", "Our DFT code, HSE06 single point with band energies (12 atoms, 75 k-points, bands at 4 k-points): 89 s on 16 vCPUs (AMD EPYC).", "Our DFT code, r²SCAN single point with band energies (12 atoms, 75 k-points, bands at 4 k-points): 15 s on 4 vCPUs (Intel Xeon).", "Our DFT code, r²SCAN DFPT permittivity and Born charges with their ground state (12 atoms, 32 k-points): 17 min on 4 vCPUs (Intel Xeon).", "Our DFT code, r²SCAN DFPT Γ-point phonons with their ground state (12 atoms, 32 k-points): 15 min on 16 vCPUs (Intel Xeon).", "pydefect, finite-size charge corrections, 22 runs: 2 to 3 s each on 4 vCPUs (AMD EPYC), summing to 51 s.", "Its runs, timed or not, include those on the perfect crystal, and the semilocal search for the defect's structures."]}}